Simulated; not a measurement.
{"formula": "BaRh2Ge2", "space_group": "I4/mmm", "property": "surface energy and work function", "of": {"face": "(0 0 1)", "termination": "half a plane of Ba, with Ge at 1.82 Å beneath it as cut"}, "method": {"name": "r²SCAN on a slab", "program": "dft", "known_error": "In our r²SCAN tests, work functions were 0.2 eV too low on average and up to 0.7 (37 faces of 16 crystals), and five elements' mean surface energies within 21% of measurement; compounds' are untested."}, "notes": ["Those differ slightly, which adds to the error of any difference between the runs, and can by itself fail a check.", "The surface stress is rough: in our test on one face of a metal, it went from 0.8 to 1.9 N/m with the mesh and the thickness.", "The cut leaves half of one plane on each side, and a face that ends in a whole plane can have very different values.", "The cut breaks 22.8 Ba–Ge (3.47 Å), 22.8 Ba–Rh (3.70 Å) and 11.4 Ba–Ba (4.19 Å) bonds per nm², for the two new faces together.", "The slab is bare and stoichiometric. A learned potential (PET-OMat) chose its cut and starting positions, from which r²SCAN relaxed it. A reconstruction may have been missed, and no other thickness was tried."], "caution": "The crystal's structure or ground state is in some doubt; see the notes after the results.", "structure": {"cell": {"a": 4.186, "c": 12.213}, "sites": [["Ba", "2a", 0, 0, 0], ["Rh", "4d", 0, 0.5, 0.25], ["Ge", "4e", 0, 0, 0.3513]], "relaxed_in": "r²SCAN", "starting_structure": "a calculated one from the Materials Project", "slab": {"atoms": 30, "thickness_A": 18.3, "surface_cell": {"a": 5.92, "b": 5.92, "gamma": 90.0}}}, "values": {"surface_energy_J_per_m2": 0.78, "work_function_eV": 1.31, "tensile_surface_stress_averaged_over_directions_N_per_m": 0.7, "outer_atoms_move_out_from_slab_middle_A": {"Ba": -0.34}}, "ground_state": {"method": "r²SCAN", "program": "dft", "energy_above_hull_meV_per_atom": 0, "magnetic_order": "none"}, "notes_on_the_results": {"notes": ["The remaining notes are on the crystal's structure and ground state.", "Learned potentials relaxed some other structures of this formula and put them higher, and DFT didn't calculate them, so one may still be lower."]}, "run_times": {"this_property": ["The learned potential PET-OMat, first guess at the structure, which DFT may not use (5 atoms): 10 s on 4 vCPUs (AMD EPYC).", "The learned potential PET-OMat, screening and relaxations of candidate slabs, 3 runs (at most 112 atoms): from 34 s (1 face) to 1.8 min (12 faces) on 16 vCPUs, summing to 3.0 min.", "r²SCAN relaxation in a fixed cell, 4 runs (cell with vacuum): from 38 s (20 atoms, 81 k-points, 5 steps) to 1.7 min (40 atoms, 30 k-points, 5 steps) on 16 vCPUs (AMD EPYC), summing to 4.0 min.", "r²SCAN single point (30 atoms, 100 k-points, cell with vacuum): 95 s on 16 vCPUs (AMD EPYC).", "r²SCAN single point, 5 runs: from 32 s (10 atoms, 1,100 k-points) to 1.7 min (40 atoms, 56 k-points, cell with vacuum) on 16 vCPUs (AMD EPYC), summing to 4.4 min.", "r²SCAN single point, 2 runs (5 atoms): 80 s (1,794 k-points) and 85 s (1,768 k-points) on 4 vCPUs (AMD EPYC).", "Together these used 3.7 vCPU-hours.", "These runs were for 4 cuts of its faces together."]}}